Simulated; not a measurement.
{"formula": "CaZrSb", "space_group": "I4/mmm", "property": "electric field gradients and quadrupole couplings", "method": {"name": "r²SCAN+rVV10", "program": "our DFT code", "known_error": "In our tests on 74 crystals, 83 quadrupole couplings of various elements lay typically 10% from the measured ones, and within 25% four times in five, though small ones can be far off."}, "notes": ["The gradients are for atoms at rest. Vzz is the tensor's principal value of largest size. A coupling is the size of eQVzz/h, for the isotope's tabulated quadrupole moment Q (Stone, IAEA, INDC(NDS)-0833, 2021).", "Spin–orbit coupling is left out, which can move the gradients at and beside Sb. In our tests it moved some heavy elements' by next to nothing, and Bi's in Bi₂Se₃ by over half."], "caution": "Some of these results are doubtful; see the notes after them.", "structure": {"cell": {"a": 4.368, "c": 16.696}, "sites": [["Ca", "4e", 0, 0, 0.1736], ["Zr", "4c", 0, 0.5, 0], ["Sb", "4e", 0, 0, 0.3707]], "relaxed_in": "r²SCAN+rVV10", "starting_structure": "a calculated one from the Alexandria database"}, "values": {"sites": {"Ca": {"Vzz_1e21_V_per_m2": -1.42, "asymmetry": 0.0, "isotope": "43Ca", "quadrupole_coupling_size_MHz": 1.4, "highest_NQR_line_MHz": 0.301}, "Zr": {"Vzz_1e21_V_per_m2": 3.44, "asymmetry": 0.75, "isotope": "91Zr", "quadrupole_coupling_size_MHz": 14.7, "highest_NQR_line_MHz": 4.04}, "Sb": {"Vzz_1e21_V_per_m2": 1.36, "asymmetry": 0.0, "Vzz_axis": "along c (towards a neighbouring Ca)", "isotope": "121Sb", "quadrupole_coupling_size_MHz": 17.8, "highest_NQR_line_MHz": 5.35}}}, "ground_state": {"method": "r²SCAN+rVV10", "program": "our DFT code", "energy_above_hull_meV_per_atom": 72, "magnetic_order": "none"}, "repeats": [{"of": "a calculation of field gradients", "report": ["Electric field gradients at Sb, by VASP in r²SCAN+rVV10, for the crystal at rest. Vzz is the tensor's principal value of largest size, in 10²¹ V/m², and η its asymmetry. C_Q is the size of eQVzz/h, for ¹²¹Sb, which has spin 5/2 and Q = −543 mb. Every atom is held where it was in our DFT code's calculation of the field gradients.", "Sb: Vzz = +1.43 along c (towards a neighbouring Ca) and η = 0, so ¹²¹Sb has C_Q = 18.7 MHz and its highest NQR line at 5.62 MHz.", "Vzz at other sites: Ca −1.42, Zr +3.31.", "Spin–orbit coupling is left out, which can move the gradients at and beside Sb.", "In our tests in r²SCAN, gradients of over 10²¹ V/m² differed between the two codes by 2.5% in the median, and by 14% or more at one site in ten.", "The number of sites follows from the structure, which the repeat holds, so it isn't checked."]}], "notes_on_the_results": {"notes": ["By Löwdin's projections, Sb's p orbital along the axis of Vzz holds 1.36 electrons, and the two across it 1.35 each on average. These counts move charge from anions to cations, so they compare only between sites with like neighbours, and to about 0.03 electron. In our tests an imbalance of under 0.2 electron followed the gradient poorly.", "At Ca and Zr, a coarser mesh of k-points may change the gradient by up to a quarter, or by 0.04 × 10²¹ V/m² where it is small.", "The remaining notes are on the crystal's structure and ground state.", "Another structure of this formula, one from OQMD in space group P4/nmm, lies 51 meV per atom below the crystal."]}, "run_times": {"this_property": ["Our DFT code, r²SCAN+rVV10 single point with electric field gradients (6 atoms, 2,700 k-points): 15 s on 16 vCPUs (Intel Xeon).", "Our DFT code, r²SCAN+rVV10 single point with electric field gradients (6 atoms, 1,125 k-points): 22 s on 4 vCPUs (Intel Xeon).", "Our DFT code, r²SCAN+rVV10 single point (6 atoms, 512 k-points, spin-polarised): 87 s on 4 vCPUs (Intel Xeon).", "Together these used 11 vCPU-minutes."]}}